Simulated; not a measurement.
{"formula": "CaSb3", "space_group": "P-1", "property": "optical response and colour of a metal", "method": {"name": "r²SCAN+rVV10", "program": "dft", "known_error": "In our tests on 21 metals, its reflectance near 633 nm missed the measured one by 4 percentage points in the median, but by 19 to 28 in copper, TiN and AuAl₂, and in an earlier test by 38 in VN."}, "notes": ["The spectrum is that of independent particles, without local fields or spin–orbit coupling. The free electrons' damping isn't calculated, but taken as 0.1 eV. The transitions between bands are smeared by 0.1 eV, and their lifetimes, which would smooth peaks and dips, are left out.", "A reflectance is a flat surface's at normal incidence, and the colour is that of its mirror reflection in daylight. They and ε are means over polarisations. The film is free-standing and has that mean ε, and the sunlight is AM1.5G. The sphere is far smaller than the wavelength, and a value for a range is a mean over photon energy."], "caution": "The crystal's structure or ground state is in some doubt; see the notes after the results.", "structure": {"cell": {"a": 6.346, "b": 6.401, "c": 6.418, "alpha": 81.65, "beta": 70.11, "gamma": 77.24}, "sites": [["Ca", "2i", 0.1638, 0.1987, 0.0858], ["Sb", "2i", 0.2582, 0.0779, 0.5622], ["Sb", "2i", 0.264, 0.5262, 0.5307], ["Sb", "2i", 0.3067, 0.6666, 0.0788]], "relaxed_in": "r²SCAN+rVV10", "starting_structure": "a calculated one, made by putting other elements into a structure from the Materials Project or the Crystallography Open Database and relaxing it with the learned potential PET-OMat"}, "values": {"unscreened_plasma_energy_of_free_electrons_eV": null, "polarisation_of_plasmon_and_onset": "none, as they are those of the mean ε", "lowest_plasmon_eV": null, "interband_onset_eV": null, "reflectance_percent": {"450 nm": 57, "550 nm": 54, "633 nm": 54, "650 nm": 54}, "permittivity_at_633_nm": {"ε1": 14, "ε2": 28}, "interband_ε2": {"0.5 eV": 3.1, "0.75 eV": 5.8, "1 eV": 9.3, "1.25 eV": 16, "1.5 eV": 24, "2 eV": 28, "3 eV": 19, "5 eV": 7.5}, "colour_CIELAB": {"L*": 79, "a*": 0, "b*": -2, "C*": 2}, "sunlight_absorbed_by_an_opaque_piece_percent": 47, "daylight_through_a_10_nm_film_percent": 15, "width_of_hyperbolic_range_eV": 0.0, "absorption_of_a_small_sphere_in_water_um2_per_um3": {"400 to 700 nm": 9.5, "700 to 1350 nm": 2.0}, "mean_interband_ε2_from_800_to_2500_nm": 12}, "ground_state": {"method": "r²SCAN+rVV10", "program": "dft", "energy_above_hull_meV_per_atom": 15, "magnetic_order": "none"}, "notes_on_the_results": {"notes": ["In this method it is a semimetal, whose few free carriers depend on how the Fermi level is smeared. Their plasma energy comes out about 0.7 eV (1.0 at 29° from a, 0.6 at 12° from c and 0.5 at 24° from b), which is too rough to count as a value, and the plasmon gets none either.", "Up to 8 eV, the mean ε₂ of the transitions between bands has a local peak of 29 at 1.9 eV. It is already over 1 at 0.3 eV, the lowest energy that is looked at, so no onset is given.", "At 633 nm, by axis, ε is 11 + 25i at 41° from a, 13 + 25i at 39° from c and 17 + 35i at 50° from a. Depending on the polarisation, the reflectance runs from 48 to 60%, a contrast of 13 points by the unrounded values.", "The absorption of a small sphere of it in water has no strong, clear peak between 0.5 and 5 eV, but rises to 73 μm² per μm³ by 5 eV. The sphere's plasmon needs ε₁ near −3.5 and a small ε₂.", "From 2.37 eV to 3.56 eV, ε₁ is negative for one polarisation and positive for another. But to count as hyperbolic it has to be larger in size than ε₂ in both, and no such range is 0.05 eV wide. Within that stretch it comes nearest at 2.74 eV, where ε is −7.6 + 27i at 36° from b and 5.9 + 21i at 11° from c.", "The remaining notes are on the crystal's structure and ground state.", "Learned potentials relaxed some other structures of this formula and put them higher, and DFT didn't calculate them, so one may still be lower.", "The ground state's bands, in r²SCAN+rVV10, touch or overlap only slightly, and that functional can close a real gap."]}, "run_times": {"this_property": ["r²SCAN+rVV10 single point with independent-particle optics (8 atoms, 280 k-points, 140-point k-mesh for the optics, 131 bands, k·p interpolation between the k-points): 53 s on 16 vCPUs (Intel Xeon)."]}}